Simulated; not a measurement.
{"formula": "NbFeRuAl", "space_group": "F-43m", "property": "band gap", "method": {"name": "HSE06, without phonons or spin–orbit coupling, but for the values that name the coupling", "program": "dft", "known_error": "In our tests on eight compounds of Cr, Fe, Co or Ni without moments, HSE06's gap was always wider than the measured one, by 0.5 to 2.3 eV, about as much as it lay above plain r²SCAN's."}, "notes": ["In our tests on eight semiconductors of Ru or Ir, HSE06's gaps were 0.3 eV wider than measured on average, and r²SCAN's were the nearer in six.", "The change that spin–orbit coupling makes to the gap is from HSE06 made self-consistent with it.", "The remaining notes are on the crystal's structure and ground state.", "r²SCAN puts the magnetic metals Cr, Fe and Co too low in energy beside many of their compounds, so one that has been made can seem unstable, most of all where that element is among its competing phases."], "values": {"band_gap_eV": 0.77, "gap_type": "direct", "valence_top_at": "X", "conduction_bottom_at": "X", "least_direct_gap_eV": 0.77, "band_gap_with_spin_orbit_eV": 0.76, "least_direct_gap_with_spin_orbit_eV": 0.76}, "structure": {"cell": {"a": 6.032}, "sites": [["Nb", "4a", 0, 0, 0], ["Fe", "4c", 0.25, 0.25, 0.25], ["Ru", "4d", 0.75, 0.75, 0.75], ["Al", "4b", 0.5, 0.5, 0.5]], "relaxed_in": "r²SCAN", "starting_structure": "a calculated one from the Open Quantum Materials Database"}, "ground_state": {"method": "r²SCAN", "program": "dft", "energy_above_hull_meV_per_atom": 36, "band_gap_eV": 0.19, "magnetic_order": "none"}, "run_times": {"this_property": ["HSE06 single point with band energies, 2 runs (4 atoms, 7×7×7 k-mesh): 37 s (bands at 3 k-points) and 54 s (bands at 1 k-point) on 16 vCPUs.", "r²SCAN+SOC single point with band energies (4 atoms, 6×6×6 k-mesh, with a search for the band edges): 12 s on 4 vCPUs (AMD EPYC).", "HSE06+SOC single point with band energies, 2 runs (4 atoms, 7×7×7 k-mesh): 83 s (bands at 1 k-point) and 2.9 min (bands at 3 k-points) on 16 vCPUs (Intel Xeon).", "Together these used 93 vCPU-minutes."]}}